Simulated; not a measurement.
{"formula": "GdO(IO3)", "space_group": "Pca2_1", "property": "electric field gradients and quadrupole couplings", "method": {"name": "r²SCAN+rVV10", "program": "dft", "known_error": "In our tests on 74 crystals, none a known magnet or with a U, 83 quadrupole couplings lay typically 10% from the measured ones, but small ones can be far off, and in four salts with nearly degenerate d orbitals Fe's Mössbauer splittings were mostly 1.6 to 3 times too large."}, "notes": ["The gradients are for atoms at rest. Vzz is the tensor's principal value of largest size. A coupling is the size of eQVzz/h, for the isotope's tabulated quadrupole moment Q (Stone, IAEA, INDC(NDS)-0833, 2021). A site's number counts its element's sites in the structure's order.", "Spin–orbit coupling is left out, which can move the gradients at and beside Gd and I. In our tests it moved some heavy elements' by next to nothing, and Bi's in Bi₂Se₃ by over half.", "The gradient at Gd is less sure than the known error says: in our tests on three metals, Gd's was 0.4 to 1.6 times the measured one.", "The gradients are those of the magnetic state, whose order, uneven filling of the orbitals or slight distortion can give a site a gradient or an asymmetry that the structure's symmetry forbids. Where it makes a site's atoms differ, the largest is given. An NQR line leaves out the hyperfine field of that order, which would split it.", "The remaining notes are on the crystal's structure and ground state.", "The gap in r²SCAN+rVV10 is typically 20 to 30% too narrow, by our tests.", "r²SCAN+rVV10 can choose the wrong magnetic order, or give one to a crystal that really has none."], "structure": {"cell": {"a": 5.605, "b": 10.886, "c": 5.583}, "sites": [["Gd", "4a", 0.01, 0.1035, 0], ["I", "4a", 0.0042, 0.3625, 0.4934], ["O", "4a", 0.1357, 0.2202, 0.382], ["O", "4a", 0.1442, 0.7183, 0.2445], ["O", "4a", 0.244, 0.9907, 0.7498], ["O", "4a", 0.2524, 0.4365, 0.1579]], "relaxed_in": "r²SCAN+rVV10", "starting_structure": "a guess, made by putting other elements into another crystal's structure, and relaxing or resizing it with learned potentials"}, "values": {"sites": {"Gd": {"Vzz_1e21_V_per_m2": 16.7, "asymmetry": 0.3, "isotope": "155Gd", "quadrupole_coupling_size_MHz": 514, "highest_NQR_line_MHz": 261}, "I": {"Vzz_1e21_V_per_m2": -57.0, "asymmetry": 0.13, "Vzz_axis": "at 56° to its shortest bond (to O)", "isotope": "127I", "quadrupole_coupling_size_MHz": 948, "highest_NQR_line_MHz": 283}, "O1": {"Vzz_1e21_V_per_m2": 14.7, "asymmetry": 0.27, "isotope": "17O", "quadrupole_coupling_size_MHz": 9.07, "highest_NQR_line_MHz": 2.68}, "O2": {"Vzz_1e21_V_per_m2": 13.7, "asymmetry": 0.03, "isotope": "17O", "quadrupole_coupling_size_MHz": 8.47, "highest_NQR_line_MHz": 2.54}, "O3": {"Vzz_1e21_V_per_m2": -0.92, "asymmetry": 0.55, "isotope": "17O", "quadrupole_coupling_size_MHz": 0.567, "highest_NQR_line_MHz": 0.162}, "O4": {"Vzz_1e21_V_per_m2": 14.4, "asymmetry": 0.15, "isotope": "17O", "quadrupole_coupling_size_MHz": 8.88, "highest_NQR_line_MHz": 2.65}}}, "ground_state": {"method": "r²SCAN+rVV10", "program": "dft", "energy_above_hull_meV_per_atom": 0, "magnetic_order": "antiferromagnetic"}, "notes_on_the_results": {"notes": ["Among the atoms of I, Vzz lies along 4 different directions.", "By Löwdin's projections, I's p orbital along the axis of Vzz holds 1.16 electrons, and the two across it 0.83 each on average. These counts move charge from anions to cations, so they compare only between sites with like neighbours, and to about 0.03 electron. In our tests such counts followed large changes of a gradient, but not always those of about 10%."]}, "run_times": {"this_property": ["r²SCAN+rVV10 single point with electric field gradients (24 atoms, 144 k-points, spin-polarised): 2.9 min on 16 vCPUs (Intel Xeon).", "r²SCAN+rVV10 single point (24 atoms, 144 k-points, spin-polarised): 5.2 min on 16 vCPUs (Intel Xeon).", "Together these used 2.2 vCPU-hours."]}}